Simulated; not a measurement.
{"formula": "Zr6Cu16Al7", "space_group": "Fm-3m", "property": "optical response and colour of a metal", "method": {"name": "r²SCAN", "program": "dft", "known_error": "In our tests on 21 metals, its reflectance near 633 nm missed the measured one by 4 percentage points in the median, but by 19 to 28 in copper, TiN and AuAl₂, and in an earlier test by 38 in VN."}, "notes": ["The spectrum is that of independent particles, without local fields or spin–orbit coupling. The free electrons' damping isn't calculated, but taken as 0.1 eV. The transitions between bands are smeared by 0.1 eV, and their lifetimes, which would smooth peaks and dips, are left out.", "A reflectance is a flat surface's at normal incidence, and the colour is that of its mirror reflection in daylight. They and ε are means over polarisations. The film is free-standing and has that mean ε, and the sunlight is AM1.5G. The sphere is far smaller than the wavelength, and a value for a range is a mean over photon energy.", "r²SCAN puts the filled d bands of Cu too high, so any transitions from them begin too low, in a true metal by some tenths of an eV.", "The lowest plasmon is taken as the first energy at which ε₁ rises through zero with an ε₂ under 2, or under 5 if that zero is sharp. The strongest peak of energy loss can lie far higher. Over 8 eV ε₁ often grazes zero, so the plasmon can be many eV wide, and another zero could have counted. Its energy hasn't been tested against measurement."], "values": {"unscreened_plasma_energy_of_free_electrons_eV": 2.06, "lowest_plasmon_eV": 15.87, "interband_onset_eV": null, "reflectance_percent": {"450 nm": 47, "550 nm": 57, "633 nm": 59, "650 nm": 59}, "permittivity_at_633_nm": {"ε1": -4.1, "ε2": 22}, "interband_ε2": {"0.5 eV": 87, "0.75 eV": 84, "1 eV": 48, "1.25 eV": 33, "1.5 eV": 27, "2 eV": 21, "3 eV": 12, "5 eV": 11}, "plasmonic_quality_−ε1/ε2_at_633_nm": 0.18, "colour_CIELAB": {"L*": 80, "a*": -2, "b*": 9, "C*": 9}, "sunlight_absorbed_by_an_opaque_piece_percent": 40, "daylight_through_a_10_nm_film_percent": 24, "absorption_of_a_small_sphere_in_water_um2_per_um3": {"400 to 700 nm": 18, "700 to 1350 nm": 4.8}, "mean_interband_ε2_from_800_to_2500_nm": 54}, "structure": {"cell": {"a": 11.868}, "sites": [["Zr", "24e", 0.2934, 0, 0], ["Cu", "32f", 0.1195, 0.1195, 0.1195], ["Cu", "32f", 0.3283, 0.3283, 0.3283], ["Al", "4a", 0, 0, 0], ["Al", "24d", 0, 0.25, 0.25]], "relaxed_in": "r²SCAN", "starting_structure": "a calculated one from the Materials Project"}, "ground_state": {"method": "r²SCAN", "program": "dft", "energy_above_hull_meV_per_atom": 0, "magnetic_order": "none"}, "notes_on_the_results": {"notes": ["The mean ε₁ first rises through zero at 0.14 eV, but with an ε₂ of 184 that is too damped to count as a plasmon. The lowest zero that is sharp, or has little loss, is the plasmon at 15.87 eV.", "Up to 8 eV, the mean ε₂ of the transitions between bands has a local peak of 12 at 4.1 eV. It is already over 1 at 0.3 eV, the lowest energy that is looked at, so no onset is given. A clear window, in which it stays under 1 just above the plasmon, is looked for only where the plasmon lies under 5 eV.", "The absorption of a small sphere of it in water has no strong, clear peak between 0.5 and 5 eV, but rises to 47 μm² per μm³ by 5 eV. The sphere's plasmon needs ε₁ near −3.5 and a small ε₂."]}, "run_times": {"this_property": ["r²SCAN single point with independent-particle optics (29 atoms, 6×6×6 k-mesh, 158 empty bands): 21 min on 16 vCPUs (AMD EPYC)."]}}